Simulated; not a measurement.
{"formula": "La2RhIrIn4", "space_group": "Amm2", "property": "Bader charges", "method": {"name": "r²SCAN, with Bader's analysis of the density", "program": "our DFT code", "known_error": "In our tests on over 100 crystals, our DFT code's and VASP's mean charges of an element differed by 0.01 e in the median, and by about 0.3 e at most, in perchlorates, where our DFT code's match a calculation with all the electrons."}, "notes": ["A Bader charge is not an oxidation state: in a salt it's usually smaller, and in an alloy it also counts how the atoms share the space.", "Our own script averages the atoms' charges, and gives any maximum of the density on a bond between two like atoms of a non-metal or metalloid to those atoms.", "Electrons between the atoms, as in an electride, count as an atom's unless the density has a maximum there.", "The values leave out spin–orbit coupling."], "values": {"mean_charges_e": {"La": 1.41, "Rh": -1.2, "Ir": -1.56, "In": -0.01}, "mean_basin_volumes_Å3": {"La": 22.9, "Rh": 23.0, "Ir": 25.9, "In": 22.9}}, "structure": {"cell": {"a": 8.076, "b": 4.514, "c": 10.221}, "sites": [["La", "2a", 0, 0, 0], ["La", "2b", 0.5, 0, 0.1253], ["Rh", "2a", 0, 0, 0.2652], ["Ir", "2b", 0.5, 0, 0.8505], ["In", "4c", 0.199, 0, 0.7107], ["In", "4c", 0.2994, 0, 0.4104]], "relaxed_in": "r²SCAN", "starting_structure": "a calculated one from the Open Quantum Materials Database"}, "ground_state": {"method": "r²SCAN", "program": "our DFT code", "energy_above_hull_meV_per_atom": 2, "magnetic_order": "none"}, "run_times": {"this_property": ["Our DFT code, r²SCAN single point with Bader charges (8 atoms, 480 k-points): 51 s on 4 vCPUs (AMD EPYC)."]}}